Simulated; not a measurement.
{"formula": "Ca2Pt3O8", "space_group": "C2/m", "property": "relaxed structure and formation energy", "method": {"name": "r²SCAN", "program": "our DFT code", "known_error": "On oxides and halides in our tests, it missed measured formation enthalpies by 0.07 eV per atom and volumes by 1% on average. Its competing phases and elements may have used any of our builds. Put on one zero, their energies agreed within 0.13 meV per atom in nine of ten, but about one magnetic run in fifty ended in another state."}, "notes": ["A learned potential took the relaxation's first steps, and DFT finished it. No distortion of lower symmetry was looked for, except any that an order of spins or orbitals brings, so the crystal may be unstable against one.", "The values with spin–orbit coupling rest on a further run, with no atom moved. All the others leave it out. In our tests on six compounds, our DFT code and VASP differed by 0.01 eV per atom on average in the coupling's effect on the formation energy.", "The hull is built from a list of measured and predicted phases of these elements, in the same method. Most of those were relaxed by a learned potential and then loosely by DFT, which in a few left the potential's cell as it was.", "In our tests the cohesive energies of 22 transition metals missed by 0.4 eV per atom on average, and a compound carries its elements' errors in proportion.", "A label such as Pt1 counts that element's sites, in the structure's order.", "The formation energy is relative to fcc Ca, fcc Pt and O₂ molecules.", "In our tests on compounds of Rh, Ir, Pd, Pt or Au with oxygen or a halogen, the gap in r²SCAN was typically 30 to 50% narrower than HSE06's, which may itself be too wide."], "structure": {"cell": {"a": 11.018, "b": 6.231, "c": 5.289, "beta": 110.29}, "sites": [["Ca", "4i", 0.2812, 0, 0.8451], ["Pt", "2a", 0, 0, 0], ["Pt", "4h", 0, 0.2537, 0.5], ["O", "4i", 0.097, 0, 0.4056], ["O", "4i", 0.3989, 0, 0.5644], ["O", "8j", 0.1083, 0.223, 0.8951]], "relaxed_in": "r²SCAN", "before_relaxation": {"source": "a calculated one from the Alexandria database", "space_group": "C2/m", "cell": {"a": 11.077, "b": 6.326, "c": 5.371, "beta": 110.15}, "sites": [["Ca", "4i", 0.2835, 0, 0.8491], ["Pt", "2a", 0, 0, 0], ["Pt", "4h", 0, 0.2533, 0.5], ["O", "4i", 0.0968, 0, 0.4048], ["O", "4i", 0.399, 0, 0.5658], ["O", "8j", 0.1093, 0.2219, 0.8935]]}}, "values": {"formation_energy_eV_per_atom": -1.524, "energy_above_hull_meV_per_atom": 19, "cohesive_energy_eV_per_atom": 4.9, "band_gap_eV": 1.74, "gap_is_direct": false, "least_direct_gap_eV": 1.84, "density_g_per_cm3": 7.74, "volume_Å3_per_atom": 13.1, "magnetic_order": "none", "formation_energy_with_spin_orbit_eV_per_atom": -1.546, "band_gap_with_spin_orbit_eV": 1.78, "least_direct_gap_with_spin_orbit_eV": 1.85, "dimensions_of_bonding": 3, "is_polar": false, "nearest_neighbours_Å": {"Pt–O": 1.99, "Ca–O": 2.28}, "neighbours": {"Ca": "6 O at 2.28 to 2.50 Å [CaO₆ trigonal prism]", "Pt1": "6 O (4 at 2.03 and 2 at 2.04 Å) [PtO₆ octahedron, angles 82 to 98°]", "Pt2": "6 O (2 at 1.99, 2 at 2.02 and 2 at 2.06 Å) [PtO₆ octahedron, angles 79 to 100°]", "O1": "3 Pt (1 at 2.04 and 2 at 2.06 Å) and 1 Ca at 2.50 Å", "O2": "2 Pt at 1.99 Å (101° apart) and 1 Ca at 2.29 Å", "O3": "2 Pt at 2.02 and 2.03 Å (99° apart) and 2 Ca at 2.28 and 2.45 Å"}, "shortest_distances_of_other_pairs_Å": {"Pt–Pt": 3.07, "Ca–Pt": 3.39, "Ca–Ca": 3.69}, "lowest_mixture_of_other_formulas": [{"formula": "CaPtO3", "space_group": "Cmcm", "share_of_atoms": 0.769, "formation_energy_eV_per_atom": -1.793, "structure_is_from": "the Materials Project"}, {"formula": "PtO2", "space_group": "Pnnm", "share_of_atoms": 0.231, "formation_energy_eV_per_atom": -0.625, "structure_is_from": "the Materials Project"}], "energy_above_that_mixture_meV_per_atom": -1}, "measured": ["Measured on Ca2Pt3O8 (R-3m): volume 13.13 Å³/atom (diffraction)."], "notes_on_the_results": {"notes": ["Through its 6 O, Ca shares edges with 2 Ca and 3 Pt, and corners with 7 Pt. Through its 6 O, Pt1 shares edges with 2 Ca and 4 Pt, and corners with 6 Ca. Through its 6 O, Pt2 shares edges with 2 Ca and 4 Pt, and corners with 4 Ca.", "The crystal lies 19 meV per atom above another structure of this formula, a measured one (COD 1541069) in space group R-3m. That structure has a formation energy of −1.543 eV per atom and 13.2 Å³ per atom, and is listed with 13 atoms in its primitive cell. On its own mesh of k-points, that structure's gap is 1.5 eV in r²SCAN.", "The relaxed crystal is itself among the listed phases, one built by analogy.", "No moments survive from a start with parallel spins.", "The band gap is indirect, from a point near k = (0.06, 0, −0.37) to a point near k = (0.01, 0.4, −0.5). The least direct gap lies at a point near k = (0.01, 0.34, −0.5). Here k is in the reciprocal axes of the conventional cell."]}, "run_times": {"relaxation_and_ground_state": ["The learned potential PET-MAD, first guess at the structure, which DFT may not use (13 atoms): 18 s on 4 vCPUs (AMD EPYC).", "Our DFT code, r²SCAN single point, 3 runs (13 atoms): from 7 s (48 k-points) to 18 s (216 k-points) on 4 vCPUs (AMD EPYC), summing to 35 s.", "Our DFT code, r²SCAN relaxation (13 atoms, 60 k-points, 6 steps): 13 s on 4 vCPUs (AMD EPYC).", "Our DFT code, r²SCAN single point with band energies (13 atoms, 60 k-points, bands at 118 k-points): 9 s on 16 vCPUs (AMD EPYC).", "Our DFT code, r²SCAN single point with band energies, 2 runs (13 atoms, 60 k-points): 11 s (bands at 28 k-points) and 11 s (bands at 27 k-points) on 4 vCPUs (AMD EPYC).", "Our DFT code, r²SCAN+SOC single point with band energies (13 atoms, 48 k-points, bands at 14 k-points): 7 s on 16 vCPUs (AMD EPYC).", "Together these used 10 vCPU-minutes."]}}